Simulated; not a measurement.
{"formula": "La2ScMg", "space_group": "P4/mmm", "property": "electric field gradients and quadrupole couplings", "method": {"name": "r²SCAN", "program": "dft", "known_error": "In our tests on 74 crystals, 83 quadrupole couplings of various elements lay typically 10% from the measured ones, and within 25% four times in five, though small ones can be far off."}, "notes": ["The gradients are for atoms at rest. Vzz is the tensor's principal value of largest size. A coupling is the size of eQVzz/h, for the isotope's tabulated quadrupole moment Q (Stone, IAEA, INDC(NDS)-0833, 2021)."], "caution": "Some of these results are doubtful; see the notes after them.", "values": {"sites": {"La": {"Vzz_1e21_V_per_m2": -7.53, "asymmetry": 0.41, "isotope": "139La", "quadrupole_coupling_size_MHz": 37.5, "highest_NQR_line_MHz": 7.9}, "Sc": {"Vzz_1e21_V_per_m2": -1.83, "asymmetry": 0.0, "Vzz_axis": "along c (towards a neighbouring Sc)", "isotope": "45Sc", "quadrupole_coupling_size_MHz": 9.75, "highest_NQR_line_MHz": 2.09}, "Mg": {"Vzz_1e21_V_per_m2": -0.11, "asymmetry": 0.0, "isotope": "25Mg", "quadrupole_coupling_size_MHz": 0.506, "highest_NQR_line_MHz": 0.152}}}, "structure": {"cell": {"a": 5.709, "c": 3.813}, "sites": [["La", "2e", 0, 0.5, 0.5], ["Sc", "1a", 0, 0, 0], ["Mg", "1c", 0.5, 0.5, 0]], "relaxed_in": "r²SCAN", "starting_structure": "a calculated one from the Alexandria database"}, "ground_state": {"method": "r²SCAN", "program": "dft", "energy_above_hull_meV_per_atom": 68, "magnetic_order": "none"}, "notes_on_the_results": {"notes": ["At La and Mg, a coarser mesh of k-points may change the gradient by up to a quarter, or by 0.04 × 10²¹ V/m² where it is small."]}, "run_times": {"this_property": ["r²SCAN single point with electric field gradients (4 atoms, 7,840 k-points): 10 s on 16 vCPUs (AMD EPYC).", "r²SCAN single point with electric field gradients (4 atoms, 3,000 k-points): 51 s on 4 vCPUs (Intel Xeon).", "Together these used 6.1 vCPU-minutes."]}}